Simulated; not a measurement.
{"formula": "Cs2CdZn2O4", "space_group": "C2/m", "property": "orbital make-up of the electronic states", "method": {"name": "r²SCAN, with Löwdin's projections of the states", "program": "our DFT code", "known_error": "In our tests on 61 crystals, our DFT code and VASP agreed within 0.05 eV on a centre and 1 point on a share nine times in ten, but another choice of orbitals often changes a share by 10 to 60% of itself, and typically moves a centre by 0.1 eV, or by 0.3 for an early metal's d and 0.7 for a metal's p."}, "notes": ["Our DFT code projects the states on free atoms' orbitals, made orthogonal by Löwdin's method, and our own script averages over energy, so counts and shares are approximate.", "A shell's centre is the mean energy of the middle 80% of its filled states, over all its element's atoms, and its marks are the means around their 10% and 90% points. Its count includes its share of the bonds, so a formally empty shell has one too.", "What a shell has below the lowest energy that is counted, as in the 2s bands of N, O and F, is left out, so its count can be short.", "In our tests against measurement (in arXiv:1505.05245 and arXiv:2007.11150), r²SCAN put the d states of Zn and Cd 1.6 to 3.2 eV too high.", "Energies are from the valence-band top, and states are counted down to −12 eV, or −17 for Cs 5p, Cd 4d and Zn 3d. A shell may have gaps between its marks, so its centre is a mean and needn't be a level. Weight in a distant band can pull a mark far out, and the centre too.", "The shares of the highest filled and the lowest empty state are means over any states that are degenerate with them. Those within 0.3 eV can differ, since a flatter band nearby can outweigh that state.", "The empty d shell of Cs isn't projected on, so the other atoms' shares take in part of that weight.", "These states are calculated without spin–orbit coupling, which would split Cs 5p.", "The remaining notes are on the crystal's structure and ground state.", "The gap of an oxide of Zn, Cd, In or tetravalent Sn in r²SCAN is often half the real one."], "caution": "Some of these results are doubtful; see the notes after them.", "values": {"filled_shells": {"Cs 5p": {"electrons_per_atom": 5.9, "centre_eV": -8.26, "lower_mark_eV": -9.3, "upper_mark_eV": -7.0}, "Cd 4d": {"electrons_per_atom": 9.9, "centre_eV": -7.18, "lower_mark_eV": -7.5, "upper_mark_eV": -6.3}, "Zn 3d": {"electrons_per_atom": 9.9, "centre_eV": -5.13, "lower_mark_eV": -5.8, "upper_mark_eV": -3.0}, "O 2p": {"electrons_per_atom": 5.3, "centre_eV": -2.13, "lower_mark_eV": -5.3, "upper_mark_eV": -0.6}}, "shares_within_0.3_eV_of_the_valence_band_top_percent": {"O 2p": 85, "Cd 4d": 7, "Zn 3d": 4, "the rest": 3}, "shares_within_0.3_eV_of_the_conduction_band_bottom_percent": {"O 2p": 21, "Cd 4d": 1, "Zn 3d": 1, "the rest": 78}, "shares_of_the_highest_filled_state_percent": {"O 2p": 86, "Cd 4d": 8, "Zn 3d": 5, "the rest": 2}, "shares_of_the_lowest_empty_state_percent": {"O 2p": 18, "Cd 4d": 1, "Zn 3d": 1, "the rest": 81}}, "structure": {"cell": {"a": 14.138, "b": 3.475, "c": 6.662, "beta": 106.36}, "sites": [["Cs", "4i", 0.1293, 0, 0.5308], ["Cd", "2a", 0, 0, 0], ["Zn", "4i", 0.3271, 0, 1.0034], ["O", "4i", 0.2121, 0, 0.1441], ["O", "4i", 0.461, 0, 0.1875]], "relaxed_in": "r²SCAN", "starting_structure": "a calculated one from the Alexandria database"}, "ground_state": {"method": "r²SCAN", "program": "our DFT code", "energy_above_hull_meV_per_atom": 19, "magnetic_order": "none"}, "notes_on_the_results": {"notes": ["The highest energy at which Cs 5p holds most of the states is −7.51 eV, with no empty range between that and the next filled states.", "The rest of the states lies in shells that aren't named, such as most elements' outer s, or in no orbital, as between the atoms. At the conduction-band bottom it is so large that the named shells are a poor description. Most metals' empty p shells aren't projected on, so their neighbours' counts and shares take in part of that weight."]}, "run_times": {"this_property": ["Our DFT code, r²SCAN single point with density of states (9 atoms, 256 k-points, 2,601-point k-mesh for the density of states): 35 s on 16 vCPUs (Intel Xeon)."]}}